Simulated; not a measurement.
{"formula": "Fe0.75Zr0.25Pt3", "space_group": "Pm-3m", "property": "random alloy", "of": {"alloy": "Fe1-xZrxPt3", "x": 0.25}, "method": {"name": "r²SCAN on a special quasirandom cell of 64 atoms, at 0 K and without the entropy of mixing", "program": "The DFT code, and icet 4.0 for the arrangement", "known_error": "We have no test on such alloys, and in our tests on eight alloys of two metals, the mixing energy missed the measured or fitted one by 17 meV per atom on average, and by 48 in Cu–Au."}, "notes": ["In our tests on metals, r²SCAN made strong magnets' moments 14% too large on average, and gave moments to many that have no magnetic order, which can also shift a mixing energy.", "Spin–orbit coupling is left out, though it is strong on Pt, and can change or remove the moments, and with them the order and any gap.", "The cell holds only 4 Zr atoms, so it is a rough stand-in for a random alloy.", "The distances are means over each shared site's 12 nearest atoms.", "r²SCAN puts the magnetic metals Cr, Fe and Co too low in energy beside many of their compounds, so one that has been made can seem unstable, most of all where that element is among its competing phases. In our tests, the formation energies of CoSb, Co₂P, Zr₂Co, HfCo₂, FeGe, FeSi and Cr₃Si lay about 0.1 to 0.2 eV per atom above measured ones, but those of Pt's alloys with Cr or Fe (CrPt₃, FePt, FePt₃ and Fe₃Pt) lay about as far below."], "values": {"mixing_energy_meV_per_atom": 5.9, "interaction_parameter_eV_per_shared_site": 0.126, "formation_energy_eV_per_atom": -0.494, "net_spin_moment_μB_per_atom": null, "mean_sizes_of_spin_moments_in_atomic_spheres_μB": {"Fe": 3.64, "Pt": 0.09}, "density_g_per_cm3": 17.89, "volume_Å3_per_atom": 15.08, "volume_above_vegards_law_percent": 0.3, "mean_nearest_neighbour_distances_Å": {"Fe–Pt": 2.76, "Zr–Pt": 2.8}}, "structure": {"cell": {"a": 3.922}, "sites": [[{"Fe": 0.75, "Zr": 0.25}, "1a", 0, 0, 0], ["Pt", "3c", 0, 0.5, 0.5]], "relaxed_in": "r²SCAN", "starting_structure": "one between the relaxed FePt3 and ZrPt3, both begun in the structure of FePt3, which is a measured one from the Crystallography Open Database"}, "ground_state": {"method": "r²SCAN", "program": "dft", "energy_above_hull_meV_per_atom": 8}, "notes_on_the_results": {"notes": ["The mixing energy takes the end members on the cell's own k-points, and would be 6.2 meV per atom with them on their usual meshes. In our tests on small cells of metals, the k-points left errors of up to 4 meV per atom in the mixing energy.", "The cell's spins were started in the antiferromagnetic order that was found for FePt3. No other start was tried, so a lower state may exist, and a real alloy's spins may be disordered. The mixing energy is taken from each end member's own lowest state, which for ZrPt3 has no moments.", "The cell's net moment of 0.17 μB per atom doesn't count as a value, since it depends on how this one arrangement shares the atoms between the two directions of spin.", "The structure is the supercell's average, in FePt3's symmetry, and the atoms lie up to 0.06 Å from its sites. A learned potential took the relaxation's first steps, and DFT finished it.", "The formation energy is relative to ferromagnetic bcc Fe, ω-Zr (lower in r²SCAN than its usual form) and fcc Pt."]}, "run_times": {"this_property": ["r²SCAN single point, 9 runs: from 4 s (4 atoms, 686 k-points, light settings) to 11 s (8 atoms, 432 k-points, spin-polarised, light settings) on 4 vCPUs, summing to 79 s.", "r²SCAN single point, 3 runs (spin-polarised): from 13 s (16 atoms, 256 k-points, light settings) to 81 s (16 atoms, 864 k-points) on 16 vCPUs, summing to 2.0 min.", "r²SCAN relaxation (4 atoms, 686 k-points, spin-polarised, 5 steps): 7 s on 4 vCPUs (AMD EPYC).", "r²SCAN relaxation, 3 runs (spin-polarised, 5 steps): from 15 s (4 atoms, 3,456 k-points) to 44 s (8 atoms, 300 k-points) on 16 vCPUs, summing to 90 s.", "r²SCAN single point (4 atoms, 686 k-points, spin-polarised, light settings): 10 s on 4 vCPUs (AMD EPYC).", "r²SCAN single point with band energies (8 atoms, 1,728 k-points, bands at 175 k-points, spin-polarised): 30 s on 16 vCPUs (AMD EPYC).", "r²SCAN single point with density of states (8 atoms, 144 k-points, 1,152-point k-mesh for the density of states, spin-polarised): 19 s on 4 vCPUs (AMD EPYC).", "r²SCAN+SOC single point with density of states (8 atoms, 144 k-points, 1,152-point k-mesh for the density of states): 2.0 min on 16 vCPUs (Intel Xeon).", "The learned potential PET-MAD, first guess at the structure, which DFT may not use (4 atoms): 10 s on 4 vCPUs (AMD EPYC).", "r²SCAN single point, 6 runs: from 4 s (4 atoms, 686 k-points, light settings) to 29 s (8 atoms, 1,000 k-points, spin-polarised) on 4 vCPUs (AMD EPYC), summing to 58 s.", "r²SCAN single point (64 atoms, 5×5×5 k-mesh, spin-polarised): 12 min on 16 vCPUs (AMD EPYC).", "r²SCAN relaxation, 2 runs (4 atoms, 4 steps): 8 s (9×9×9 k-mesh) and 15 s (3,456 k-points) on 4 vCPUs (AMD EPYC).", "r²SCAN relaxation (64 atoms, 48 k-points, spin-polarised, 4 steps): 7.8 min on 16 vCPUs (AMD EPYC).", "r²SCAN single point with band energies (4 atoms, 686 k-points, bands at 140 k-points): 9 s on 4 vCPUs (AMD EPYC).", "The learned potential PET-OMat, relaxations of the shaken end members, with the choice of their supercell (64 atoms): 21 s on 4 vCPUs (AMD EPYC).", "icet and the learned potential PET-OMat, search for a special quasirandom structure, and its relaxation to start DFT from (64 atoms): 27 s on 4 vCPUs (AMD EPYC).", "Together these used 7.1 vCPU-hours.", "Of these, the runs added for a random alloy's supercell (methods run: r²SCAN, a learned potential) used 6.6 vCPU-hours.", "A calculation may also rest on runs that weren't added for it.", "Its runs, timed or not, include those on its pure end members."]}}